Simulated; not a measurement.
{"formula": "Zr3SiO8", "space_group": "I-42m", "property": "point defect", "of": {"defect": "interstitial O"}, "method": {"name": "r²SCAN supercell at one k-point, searched from several starting structures in PBEsol, relaxed in VASP, given its energies by single points in our DFT code, corrected for its size, and set against HSE06's band edges", "program": "VASP 6.6.1 for the supercells' structures, with our DFT code for their energies, our DFT code for the band edges and the permittivity, our DFT code for the search for higher spins, and pydefect 0.10.1 for the correction", "known_error": "This sort of defect wasn't checked systematically, but donors' levels deeper than 0.1 eV were 0.4 eV from measured ones on average, and anion vacancies' 0.6 eV; formation energies were 0.5 eV off for Schottky and Frenkel pairs, nearly all in halides, and a like calculation of neutral oxygen vacancies was 0.8 eV off. All those tests but the oxygen vacancies' had VASP's energies for the supercells, and not our DFT code's. For those energies the cells weren't relaxed again in our DFT code, which would usually change the energies only slightly. A capture's relaxation and emission peak are more sensitive to that."}, "notes": ["Charges from +2 to −2 were calculated, in a supercell of 96 atoms whose images lie 9.9 Å apart. There, at one mean-value k-point, away from Γ, VASP relaxed 17 defect structures with PBEsol, and then, with r²SCAN, the best at each charge that the defect held. A relaxation stops, often at its first step in the second functional, once it is predicted to gain under 4 meV more in the first or 8 meV in the second, and that gain is counted. One that runs out of steps may have up to 50 meV left. The size correction (after Kumagai and Oba) uses a static permittivity of 16 to 24 by axis.", "The remaining notes are on the crystal's structure and ground state.", "The gap in r²SCAN is typically 20 to 30% too narrow, by our tests."], "caution": "Some of these results are doubtful; see the notes after them.", "structure": {"cell": {"a": 4.966, "c": 10.455}, "sites": [["Zr", "2a", 0, 0, 0], ["Zr", "4d", 0, 0.5, 0.25], ["Si", "2b", 0, 0, 0.5], ["O", "8i", 0.1893, 0.1893, 0.1613], ["O", "8i", 0.201, 0.201, 0.4161]], "relaxed_in": "r²SCAN", "starting_structure": "a calculated one from the Open Quantum Materials Database"}, "values": {"host_band_gap_eV": 5.66, "stable_charges": null, "transition_levels": [{"charges": "+2/+1", "above_valence_band_eV": null, "below_conduction_band_eV": null}, {"charges": "+1/0", "above_valence_band_eV": 1.26, "below_conduction_band_eV": 4.4}, {"charges": "0/-2", "above_valence_band_eV": 2.46, "below_conduction_band_eV": 3.2}], "formation_energy_with_fermi_level_at_valence_band_top_eV": {"+2": null, "+1": 2.04, "0": 3.29, "-1": 6.47, "-2": 8.22}, "formation_energy_with_fermi_level_in_mid_gap_eV": 2.56, "growth_for_these_energies": {"favours_the_defect": "most", "chemical_potentials_from_elements_at_0_K_eV": {"O": -1.1}, "in_equilibrium_with": ["the phases into which the crystal would decompose, in its place", "O₂ gas at 1000 K and 1 bar"]}, "opposite_growth": {"chemical_potentials_from_elements_at_0_K_eV": {"O": -4.64}, "in_equilibrium_with": ["the phases into which the crystal would decompose, in its place", "solid ZrO₂ from the Materials Project", "solid ZrSi from the Materials Project"], "adds_to_formation_energy_eV": 3.54}, "unpaired_electrons": {"+2": 2, "+1": 1, "0": 0, "-2": 0}, "capture_of_a_carrier": {"charge_before": 1, "captures": "electron", "zero_phonon_line_eV": 4.4, "relaxation_energy_eV": 1.29, "mean_phonon_energy_meV": null, "huang_rhys_factor": null, "classical_barrier_to_nonradiative_capture_eV": null, "emission_peak_if_radiative_eV": 3.11, "emission_width_at_300_K_eV": 0.82}}, "ground_state": {"method": "r²SCAN", "program": "our DFT code", "energy_above_hull_meV_per_atom": 47, "magnetic_order": "none"}, "notes_on_the_results": {"notes": ["Aligned by the mean electrostatic potential, HSE06's valence-band top lies 0.76 eV below r²SCAN's, and its conduction-band bottom 0.37 eV above r²SCAN's, whose gap is 4.53 eV with the supercell's settings. Unless it is said below, a deep level stays put while those edges move, so its depth changes by that edge's shift.", "The formation energies and levels are from single points in our DFT code with r²SCAN, at the same k-point, on the structures that VASP relaxed: the perfect cell's and the defect's at charges of +2, +1, 0, −1 and −2. The elements' energies are our DFT code's too, as the chemical potentials are. The structures, the spins, the orbitals that decide which states count and the relaxation that follows a capture are VASP's. So are r²SCAN's own gap and band edges above, and the energy by which the perfect crystal traps a carrier, which therefore compares only roughly with the energies here.", "The level (0/−2) takes more than one electron at once (negative U), and there the charge −1 lies 0.72 eV higher.", "At a charge of −2, it has 5 Zr at 2.22 to 2.35 Å and 8 O at 2.27 to 2.60 Å, and 2 O atoms have moved 0.8 Å away from it. At a charge of 0, it has 1 O at 1.45 Å. At a charge of +1, with one unpaired electron and 74% of the atoms' spin on two O, it has 1 O at 1.33 Å, and one Si atom has moved 0.7 Å away from it. At a charge of +2, with two unpaired electrons and 68% of the atoms' spin on two O, it has 1 O at 1.28 Å, and one Si atom has moved 0.9 Å away from it.", "These energies put the crystal 47 meV per atom above its competing phases of other formulas, so it is taken as level with them, which narrows the chemical potentials' range or fixes them. From its element at 0 K, whatever else that would form, it costs 1.10 eV less.", "Where a closed shell's last filled and first empty orbitals lay close in energy and were at least partly localised, our DFT code relaxed it in r²SCAN both without spin and as a triplet. For the charge of +2, where they lay 0.49 eV apart, the triplet was then relaxed in VASP too, and there it lies 0.16 eV lower than the closed shell, and so takes its place. No state with opposed spins and no net moment was sought.", "At a charge of +1 the defect can capture an electron from the conduction-band bottom, which frees 4.40 eV. The atoms then move, and give 1.29 eV to phonons, so the emission peaks at 3.11 eV. Of that relaxation, 0.32 eV is the correction for the cell's size, mostly for the ions' polarisation beyond it. The motion and its forces are only those within the cell. By the forces that set off that motion, the phonons' mean energy is 87 meV, and so the Huang–Rhys factor is 15. That makes the band 0.79 eV wide at half its height in the cold, and 0.82 eV at 300 K. The two states' parabolas cross 1.9 eV up, which is the classical barrier to capture without light. Any error in HSE06's gap passes into these energies. The atoms' path between the two charges isn't known, so the phonons' energy, the Huang–Rhys factor and the barrier can't be trusted. The electron is taken from its band's edge, though by this method it first traps itself in this crystal, by 0.57 eV, which would lower the zero-phonon line by as much. In our tests in GaN, this method's emission peaks were 0.15 to 0.9 eV too low.", "This method gives each carrier all of its band edge's move from r²SCAN to HSE06, or none of it, though a carrier may really take a part. Carriers that several atoms near the defect share are given none, which may leave the calculated state too low at a charge of +2, +1 and −1. So the energy at a charge of +2 turns on that, and isn't settled. That leaves the list of stable charges and the level (+2/+1) unsettled.", "A separate search, for the crystal's doping limits, found this defect lower, with a formation energy at the valence-band top of 13.48 eV at a charge of −3 (for a charged state, that is VASP's energy plus the two codes' difference in this study). So which charges are stable isn't settled, nor is any level or energy that this undercuts.", "These numbers aren't settled, and are only for information. The charges that came out stable are +2, +1, 0 and −2. With the Fermi level at the valence-band top, the formation energy came out at 1.37 eV at a charge of +2. Counted from the valence-band top, the runs put the level (+2/+1) at 0.67 eV.", "O₂ is taken as no richer than at 1000 K and 1 bar, and all else is at 0 K. With the Fermi level less than 1.55 eV below the conduction-band bottom its energy is below zero, so it would form until it had pushed the Fermi level back.", "By this method, the last hole at a charge of +2 is bound hardly more deeply, if at all, than one that traps itself in the perfect crystal, which gains 0.48 eV with its self-interaction avoided. So it may belong or pass to the host, and that charge may not be stable. Each charge's spin was chosen in PBEsol, unless a triplet was run as above, and at a k-point that splits degenerate levels, so a higher one may be the true one. Only its likeliest places were calculated, so a lower one may have been missed. Only the nearest neighbours are listed, so longer bonds may be left out. HSE06 often makes so wide a gap too narrow, by a few tenths of an eV or, in the widest, by over 2 eV, so levels may lie further from one edge or both than is given, and one just inside the true gap may be missed. The edges' error also passes into the formation energies of charged states, and of those with a shallow or localised carrier."]}, "run_times": {"this_property": ["Our DFT code, r²SCAN single point, 7 runs: from 5 s (12 atoms, 75 k-points) to 62 s (97 atoms, 1 k-point, spin-polarised, charged cell) on 4 vCPUs (Intel Xeon), summing to 3.6 min.", "Our DFT code, HSE06 single point with band energies (12 atoms, 75 k-points, bands at 4 k-points): 84 s on 16 vCPUs (AMD EPYC).", "Our DFT code, r²SCAN single point with band energies (12 atoms, 147 k-points, bands at 4 k-points): 6 s on 4 vCPUs (Intel Xeon 6975P-C).", "Our DFT code, r²SCAN DFPT Γ-point phonons, permittivity and Born charges with their ground state (12 atoms, 75 k-points, further k-points of its own for the field's response): 13 s on 16 vCPUs (AMD EPYC).", "pydefect, finite-size charge corrections, 19 runs: 2 to 4 s each on 4 vCPUs (AMD EPYC), summing to 53 s.", "Our DFT code, r²SCAN relaxation of a supercell's atoms, to compare its spins, 2 runs (97 atoms, 1 k-point): 95 s (3 steps) and 11 min (spin-polarised, 10 steps) on 4 vCPUs (Intel Xeon).", "Its runs, timed or not, include those on the perfect crystal, and any on an element, but not those behind its hull of competing phases."]}}